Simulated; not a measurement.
{"material": "amorphous SiO₂/largely crystalline HfO₂ with an oxide layer of 75% Nb and 25% Be", "family": "dipole layers between amorphous silica and largely crystalline hafnia", "design": {"dopant": "Nb", "codopant": "Be", "share": 25}, "added_cations_1e14_per_cm2": {"Be": 1.81, "Nb": 5.44}, "method": "Learned potentials made this structure. NEP89 quenched the two films, and PET-MAD relaxed them, and then, with every mass set to 25 u, melted the middle of the stack at 5000 K, held it at 3200 K for 4.5 ps, cooled it to 1400 K in 9 ps and then to 100 K, and relaxed it. r²SCAN at 500 eV (PAW, Γ point, dipole correction) then relaxed it for up to 12 steps, towards 0.12 eV/Å. Atoms tagged 0 stayed where the potentials put them, and those tagged 2 moved as one body. The undoped stacks' and crystalline oxides' values were calculated beforehand in the DFT code, with the same PAW files. A threshold shift is the vacuum step of a blank, which is the same stack with a layer of HfO₂, less this stack's.", "check_against_measurements": "This method missed its check: for six elements, differences between mean shifts were 0.32 V off, where 0.25 was allowed and predicting no change gives 0.44. That supports a large change's direction, and not its size. The other quantities are unchecked. No measured shift was compared for Be. No measured shift was compared for Nb.", "limits": "There is no silicon channel, gate metal or fixed charge, and the layer was put at the interface by hand. The potentials have no explicit long-range electrostatics. PET-MAD's energies favour large dipoles more than r²SCAN's do, so it probably exaggerates differences between layers. The slab's free faces can set its gap. The melt's height is fixed by an assumed volume for each oxide, which the added thickness mostly repeats.", "note": "This is one small glass. Its step scatters from glass to glass by 0.6 to 1.2 V, depending on the layer, so only the mean of many is a prediction. A state's shares are as the DFT code divides it among the atoms, and another division would give other shares.", "zero_of_the_shifts": "The blank only adds HfO₂ to HfO₂, which should shift nothing, yet its vacuum step lies 0.26 ± 0.05 V from that of the stack with no layer, for an unknown cause. So the zero of these shifts is unsure by about that much, and those from the blank were mostly more negative than the measured ones. This layer's mean shift is negative from the blank and positive from the stack with no layer, so the calculation doesn't show which way it moves a threshold.", "threshold_shift_of_all_cells_V": {"mean": -0.161, "standard_error": 0.064, "cells": 128, "mean_from_the_stack_with_no_layer": 0.104}, "r2SCAN": {"vacuum_step_hafnia_less_silica_eV": -1.336, "slab_gap_eV": 3.281, "highest_filled_state_shares": {"O": 0.93, "Si": 0.0, "Hf": 0.05, "Be": 0.0, "Nb": 0.02}, "lowest_empty_state_shares": {"O": 0.31, "Si": 0.01, "Hf": 0.02, "Be": 0.0, "Nb": 0.67}, "threshold_shift_V": -0.36, "largest_force_left_eV_per_angstrom": 0.091, "dopants": {"Be": {"effective_coordination_number": 3.46, "oxygen_bond_angstrom": 1.589, "share_of_its_oxygens_on_Si": 0.0, "share_of_its_oxygens_on_Hf": 1.0}, "Nb": {"effective_coordination_number": 4.98, "oxygen_bond_angstrom": 1.935, "share_of_its_oxygens_on_Si": 0.13, "share_of_its_oxygens_on_Hf": 0.7}}, "Si_O_Si_bridges": 45, "oxygens_on_one_Si": 6, "O_O_bonds": 0}, "structure_from_the_learned_potentials": {"cell_angstrom": [10.5, 10.5, 29.0], "elements": "O O O O O Si Si O O O O O O O Si O O Si O O O Si Si Si Si O O Si O O O Si O Si O O O O O O O Si O O O Si O Si O O Si Si O O Si O Si O O Si Si O O O Si O Si O O Si O Si O O O O Hf Hf O Hf Hf O O O O O O O O Hf O O Hf Hf O Hf O Hf Hf O O O Hf O Hf Hf O Hf O Hf O O O O Hf O Hf Hf O Hf O Hf O Hf O O O O O O O O O O O O O O O Hf Hf Hf O O Be O O Nb O O Be Nb O O O O O Nb O O O Nb O Nb O O Nb O O", "tags": "0001000011000001111000010111010011111001001001101011111011010011100111102112122122111112222121222111112112221121221212221112111222121122212121121111111111111111111111111", "positions_angstrom": [[8.595, 2.858, 5.148], [7.49, 2.323, 7.458], [4.572, 2.184, 7.743], [3.861, 7.203, 12.547], [8.938, 7.068, 8.4], [7.246, 3.088, 6.049], [4.482, 1.883, 6.153], [7.182, 4.684, 6.332], [7.481, 3.612, 11.832], [4.452, 0.359, 9.514], [0.291, 10.341, 7.813], [3.583, 8.041, 5.696], [9.866, 8.601, 6.106], [5.073, 6.066, 6.26], [10.054, 2.414, 5.75], [10.048, 4.315, 11.56], [7.182, 9.885, 15.313], [4.535, 1.947, 9.367], [3.294, 2.643, 10.213], [5.875, 2.416, 5.469], [7.478, 7.368, 6.298], [3.532, 6.531, 6.3], [8.811, 2.454, 8.38], [4.262, 8.652, 11.946], [6.568, 6.095, 6.835], [8.688, 3.662, 9.394], [2.016, 10.303, 10.285], [3.406, 4.093, 11.012], [2.935, 6.519, 7.821], [3.58, 5.096, 9.754], [10.207, 0.818, 5.412], [3.209, 9.513, 6.284], [2.924, 1.566, 17.927], [10.088, 8.41, 11.477], [0.716, 9.173, 12.332], [6.887, 9.392, 17.713], [9.021, 1.138, 9.318], [2.65, 5.409, 5.487], [6.499, 6.269, 8.456], [5.854, 2.374, 10.245], [4.184, 0.282, 5.908], [2.167, 3.931, 6.028], [0.978, 5.496, 9.563], [8.343, 9.506, 7.925], [10.048, 2.59, 7.36], [7.68, 6.772, 9.432], [4.729, 3.989, 11.951], [9.527, 10.202, 8.822], [8.162, 5.78, 10.583], [0.786, 3.398, 5.324], [3.423, 7.062, 14.117], [1.813, 10.305, 11.925], [9.896, 9.189, 10.055], [3.939, 8.51, 10.347], [0.713, 5.384, 11.171], [2.064, 4.099, 7.662], [3.328, 9.718, 9.451], [3.288, 9.871, 12.498], [1.741, 9.798, 5.688], [8.588, 4.27, 10.874], [8.673, 8.107, 7.13], [3.147, 9.31, 7.886], [0.147, 6.877, 11.495], [5.835, 8.97, 12.318], [7.153, 8.034, 12.043], [3.262, 2.797, 5.623], [2.335, 5.307, 8.733], [7.066, 7.912, 10.406], [5.992, 1.948, 13.062], [5.997, 2.951, 11.781], [8.68, 8.574, 12.293], [0.245, 10.005, 6.222], [3.998, 2.848, 23.785], [0.027, 6.185, 16.885], [2.389, 5.214, 17.992], [1.556, 2.847, 23.846], [3.942, 1.421, 19.685], [2.706, 4.597, 23.42], [9.206, 8.096, 21.831], [8.82, 8.393, 19.821], [0.117, 6.346, 22.321], [9.246, 9.852, 23.782], [2.52, 6.406, 20.104], [7.472, 4.733, 18.461], [1.466, 4.298, 15.582], [1.679, 7.987, 16.816], [5.644, 1.092, 18.473], [9.246, 2.851, 23.784], [6.804, 2.849, 23.839], [2.705, 1.096, 23.419], [6.486, 1.099, 22.02], [5.073, 6.217, 20.088], [7.952, 4.598, 23.413], [1.199, 6.806, 18.527], [1.556, 9.845, 23.844], [0.119, 2.848, 22.315], [9.208, 1.105, 21.828], [6.409, 2.934, 18.171], [9.277, 1.052, 19.704], [4.964, 9.812, 20.089], [5.2, 3.012, 20.054], [2.686, 2.926, 20.065], [2.705, 8.095, 23.421], [1.078, 1.069, 12.681], [0.332, 7.612, 15.394], [5.367, 6.349, 22.311], [6.481, 4.599, 22.022], [7.952, 8.098, 23.413], [2.223, 8.689, 19.037], [5.362, 8.978, 16.241], [3.958, 1.099, 21.834], [7.729, 10.13, 19.919], [6.805, 6.349, 23.837], [3.998, 9.851, 23.791], [6.182, 6.282, 18.204], [3.957, 8.103, 21.834], [3.925, 7.983, 19.78], [7.955, 1.099, 23.411], [1.234, 1.098, 22.03], [0.121, 9.846, 22.315], [8.055, 4.672, 15.57], [9.174, 4.328, 19.542], [10.156, 6.306, 19.873], [5.368, 2.848, 22.312], [6.518, 6.912, 16.213], [4.898, 4.498, 17.884], [10.203, 9.869, 15.348], [1.232, 4.599, 22.034], [1.558, 6.346, 23.852], [4.001, 6.349, 23.788], [4.707, 7.708, 17.915], [6.806, 9.849, 23.839], [7.901, 2.563, 19.463], [10.332, 9.877, 20.229], [9.203, 4.604, 21.829], [3.954, 4.603, 21.831], [9.246, 6.348, 23.793], [10.32, 2.786, 20.202], [1.234, 8.093, 22.032], [3.292, 4.552, 16.267], [5.367, 9.85, 22.316], [3.555, 4.632, 19.71], [1.826, 7.261, 14.177], [6.483, 8.1, 22.022], [6.332, 10.232, 19.086], [8.552, 1.044, 13.903], [4.058, 2.824, 15.758], [3.356, 1.12, 16.166], [9.581, 8.477, 17.943], [10.147, 2.596, 15.131], [2.505, 8.999, 17.55], [8.59, 9.624, 16.79], [2.075, 4.676, 11.789], [3.655, 9.826, 17.011], [5.002, 0.394, 15.26], [6.898, 2.258, 16.186], [9.936, 3.9, 17.732], [6.763, 1.212, 14.684], [9.134, 0.66, 17.655], [4.285, 8.208, 14.844], [7.085, 6.782, 13.136], [10.132, 4.438, 15.949], [8.758, 7.914, 15.51], [10.464, 0.994, 14.318], [7.376, 7.203, 19.414], [3.894, 5.689, 14.83], [7.856, 6.374, 14.868], [9.838, 5.951, 14.5], [1.804, 0.922, 15.253]]}, "structure_after_r2SCAN": {"cell_angstrom": [10.5, 10.5, 29.0], "elements": "O O O O O Si Si O O O O O O O Si O O Si O O O Si Si Si Si O O Si O O O Si O Si O O O O O O O Si O O O Si O Si O O Si Si O O Si O Si O O Si Si O O O Si O Si O O Si O Si O O O O Hf Hf O Hf Hf O O O O O O O O Hf O O Hf Hf O Hf O Hf Hf O O O Hf O Hf Hf O Hf O Hf O O O O Hf O Hf Hf O Hf O Hf O Hf O O O O O O O O O O O O O O O Hf Hf Hf O O Be O O Nb O O Be Nb O O O O O Nb O O O Nb O Nb O O Nb O O", "tags": "0001000011000001111000010111010011111001001001101011111011010011100111102112122122111112222121222111112112221121221212221112111222121122212121121111111111111111111111111", "positions_angstrom": [[8.595, 2.858, 5.148], [7.49, 2.323, 7.458], [4.572, 2.184, 7.743], [4.097, 7.194, 12.382], [8.938, 7.068, 8.4], [7.246, 3.088, 6.049], [4.482, 1.883, 6.153], [7.182, 4.684, 6.332], [7.522, 3.666, 11.801], [4.529, 0.384, 9.51], [0.291, 10.341, 7.813], [3.583, 8.041, 5.696], [9.866, 8.601, 6.106], [5.073, 6.066, 6.26], [10.054, 2.414, 5.75], [10.086, 4.363, 11.554], [7.408, 9.93, 15.073], [4.566, 1.972, 9.357], [3.33, 2.634, 10.237], [5.875, 2.416, 5.469], [7.478, 7.368, 6.298], [3.532, 6.531, 6.3], [8.811, 2.454, 8.38], [4.41, 8.686, 11.844], [6.568, 6.095, 6.835], [8.735, 3.681, 9.379], [2.089, 10.277, 10.216], [3.44, 4.1, 11.009], [2.935, 6.519, 7.821], [3.591, 5.074, 9.729], [10.207, 0.818, 5.412], [3.209, 9.513, 6.284], [3.104, 1.581, 17.718], [10.166, 8.462, 11.458], [0.794, 9.248, 12.31], [7.127, 9.481, 17.496], [9.013, 1.136, 9.317], [2.65, 5.409, 5.487], [6.499, 6.269, 8.456], [5.904, 2.463, 10.159], [4.184, 0.282, 5.908], [2.167, 3.931, 6.028], [0.995, 5.529, 9.574], [8.343, 9.506, 7.925], [10.048, 2.59, 7.36], [7.689, 6.781, 9.417], [4.777, 4.014, 11.925], [9.527, 10.202, 8.822], [8.199, 5.81, 10.565], [0.786, 3.398, 5.324], [3.675, 7.05, 13.949], [1.934, 10.327, 11.842], [9.96, 9.201, 10.03], [4.076, 8.528, 10.257], [0.761, 5.424, 11.186], [2.064, 4.099, 7.662], [3.418, 9.733, 9.411], [3.39, 9.855, 12.418], [1.741, 9.798, 5.688], [8.638, 4.306, 10.848], [8.673, 8.107, 7.13], [3.147, 9.31, 7.886], [0.224, 6.933, 11.498], [5.956, 9.076, 12.243], [7.246, 8.107, 11.979], [3.262, 2.797, 5.623], [2.335, 5.307, 8.733], [7.136, 7.97, 10.352], [6.071, 1.913, 12.899], [6.049, 2.998, 11.704], [8.761, 8.651, 12.253], [0.245, 10.005, 6.222], [4.272, 2.982, 23.52], [0.312, 6.286, 16.623], [2.647, 5.326, 17.745], [1.83, 2.982, 23.58], [4.201, 1.532, 19.433], [2.98, 4.731, 23.155], [9.48, 8.231, 21.566], [9.07, 8.533, 19.576], [0.391, 6.48, 22.056], [9.52, 9.986, 23.516], [2.785, 6.532, 19.852], [7.73, 4.838, 18.198], [1.731, 4.36, 15.338], [1.887, 8.147, 16.569], [5.892, 1.207, 18.218], [9.52, 2.985, 23.519], [7.078, 2.983, 23.573], [2.978, 1.231, 23.154], [6.759, 1.233, 21.755], [5.343, 6.351, 19.851], [8.226, 4.732, 23.147], [1.455, 6.919, 18.271], [1.83, 9.979, 23.579], [0.393, 2.983, 22.05], [9.482, 1.239, 21.562], [6.662, 3.048, 17.919], [9.559, 1.181, 19.424], [5.242, 9.924, 19.834], [5.47, 3.132, 19.795], [2.963, 3.055, 19.788], [2.979, 8.23, 23.156], [1.26, 1.164, 12.495], [0.568, 7.714, 15.152], [5.641, 6.483, 22.046], [6.755, 4.733, 21.756], [8.226, 8.232, 23.148], [2.457, 8.801, 18.803], [5.597, 9.041, 16.021], [4.232, 1.233, 21.568], [7.993, 10.269, 19.665], [7.079, 6.484, 23.572], [4.272, 9.985, 23.526], [6.447, 6.383, 17.998], [4.23, 8.237, 21.569], [4.166, 8.109, 19.523], [8.229, 1.233, 23.146], [1.508, 1.232, 21.764], [0.394, 9.98, 22.049], [8.295, 4.748, 15.391], [9.423, 4.452, 19.29], [10.436, 6.424, 19.617], [5.642, 2.983, 22.047], [6.772, 7.006, 16.021], [5.157, 4.61, 17.653], [10.402, 9.946, 15.118], [1.506, 4.734, 21.769], [1.832, 6.48, 23.587], [4.275, 6.483, 23.523], [4.953, 7.788, 17.682], [7.08, 9.984, 23.574], [8.173, 2.673, 19.18], [10.601, 10.011, 19.958], [9.477, 4.739, 21.564], [4.228, 4.737, 21.566], [9.52, 6.482, 23.527], [10.583, 2.916, 19.94], [1.507, 8.227, 21.767], [3.542, 4.592, 16.059], [5.641, 9.984, 22.05], [3.824, 4.76, 19.459], [2.078, 7.216, 14.004], [6.757, 8.234, 21.757], [6.587, 10.349, 18.839], [8.758, 1.136, 13.695], [4.323, 2.855, 15.615], [3.568, 1.163, 15.961], [9.835, 8.568, 17.702], [10.37, 2.693, 14.918], [2.711, 9.13, 17.326], [8.826, 9.698, 16.551], [2.122, 4.707, 11.788], [3.905, 9.893, 16.814], [5.222, 0.441, 15.069], [7.151, 2.31, 15.958], [10.218, 4.033, 17.501], [6.971, 1.252, 14.479], [9.407, 0.744, 17.382], [4.496, 8.228, 14.669], [7.18, 6.826, 13.012], [10.399, 4.529, 15.71], [8.994, 7.976, 15.31], [10.668, 1.081, 14.129], [7.67, 7.286, 19.19], [4.201, 5.688, 14.63], [8.076, 6.432, 14.687], [10.058, 6.023, 14.278], [2.004, 0.973, 15.046]]}, "run_times": ["melt and quench of 2 cells with the learned potential PET-MAD, 64 runs (169 atoms): 3,645 to 6,798 s each on 4 vCPUs (AMD EPYC).", "r²SCAN relaxation, 128 runs (169 atoms): 113 to 1,267 s each on 16 vCPUs (AMD EPYC, Intel Xeon).", "HSE06 single point, 4 runs (169 atoms): 490 to 841 s each on 16 vCPUs (AMD EPYC, Intel Xeon)."]}